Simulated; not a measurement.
{"stack_from_the_bottom_up": "Cu(111) | 2 atomic planes of Mo(110) | Cu(111)", "subject": "The electrical resistance and the adhesion of a thin crystalline layer between two conductors, as at the floor of a via in a chip's wiring.", "series": ["Conductors on both sides of 2 atomic planes of Mo(110) (what changes is the conductor, and with it the match of the lattices)", "Films of Mo(110) between two crystals of Cu(111) (what changes is the film's thickness)"], "method": {"structure": "Plane-wave PAW r²SCAN in our DFT code, at 0 K, with a smooth cutoff centred on 450 eV and no spin–orbit coupling. The slab has 116 atoms and 56 Å², with vacuum beyond it and a dipole correction. Its crystals share one plane lattice, at which each bulk was relaxed along the normal. Each lead's outer planes keep that bulk's spacing, and the upper ones move as one block. The rest was relaxed with 14 k-points in the plane and 0.2 eV of Gaussian smearing, without spin.", "search": "The learned potentials PET-MAD-XS and PET-MAD proposed forms, in 360 relaxations and short anneals. Those varied each crystal's translation and twin, and the number of each lead's atoms at its face (by whole formula units), which come from or go to its bulk. 2 of 2 independent searches ended within 0.01 J/m² of PET-MAD's lowest. r²SCAN relaxed 5 forms, and the lowest that kept both leads' crystals whole is given. The faces, their terminations and orientation, and the repeat were chosen, and not searched. The interfaces were kept sharp, so mixing and reaction weren't tried.", "resistance": "Landauer transmission at zero bias between two semi-infinite perfect crystals, from plane-wave PAW DFT in our DFT code, in r²SCAN, PBEsol and LAK (the meta-GGA of Lebeda, Aschebrock and Kümmel), all on one structure. The junction's potential comes from a slab of 216 atoms, with about 15 Å or more of each crystal, k-points that span 38 Å or more, a Gaussian smearing of 0.1 eV and no search for lower electronic states. Each crystal's potential comes from a bulk run of its own. The plane waves fade out smoothly around 450 eV in r²SCAN, 360 eV in PBEsol and 570 eV in LAK. The conductance per area, G, is averaged over the electrons' energies at 300 K, with the atoms at rest, and is summed over 90 inequivalent k-points in r²SCAN, on a fixed mesh of 22×8. With G₁ and G₂ the perfect crystals' ballistic conductances, the specific resistance is 1/G − (1/G₁ + 1/G₂)/2, a formula that takes the arriving electrons' directions to be randomised. 1 fΩ m² is 10⁻¹⁵ Ω m².", "adhesion": "The work of adhesion parts two materials. A bare lead is left with a perfect, pure face, for which any atoms come from or go to its bulk, and a film stays on its other side. The stack has the same layers from both ends, so only its upper side was parted. Each half keeps the stack's plane lattice, and was shaken and relaxed by r²SCAN, with no search for reconstructions. The energies are single points with 32 k-points and 0.15 eV of smearing, extrapolated to none, each with a search for lower electronic states, which tries other magnetic orders in r²SCAN only. PBEsol and RPBE use r²SCAN's structures, scaled evenly to their own mean volume of the two leads."}, "checks_and_errors": {"resistance": "This method missed its lab check. On sharp joins of 27 pairs of elemental metals, the main method differed from the resistances measured in cold, mostly sputtered multilayers by a factor of 1.8 on average, with 16 too high, and several off by over threefold. A magnet counted by a quarter of the sum of its two spins' resistances. Without the 4 pairs that mix most in those samples the mean factor was 1.6. Where two pairs' measurements differ by over 75%, it ordered them rightly 83% of the time. Through a layer of h-BN it was many orders of magnitude under the one measurement, whose transferred sheet may not have been in clean contact. We found no usable measurement for a conducting liner, a residue or a compound's join. As a second code, SIESTA with TBtrans repeated 88 of our smaller junctions in PBEsol, on the same structures and by the same formula. Of those, 53 had a liner or residue, and 81 were drawn at random. It gave no result on 2 more. It hadn't finished 2 more. Our DFT code's whole resistance differed from SIESTA's by a median 1.9%, and by at most 17%.", "adhesion": "Works of adhesion missed our lab check, on 12 similar pairs, nearly all with Cu. Clean cells at 0 K differed from the measurements, most of which were made hot, by 99% of their size on average (10 too high).", "our_tests_of_these_stacks": "In 12 stacks, longer leads with refined k-points moved the resistance by under 4%, but by 9% through graphene. In eight, denser k-points moved the work by under 1%. Relaxing 4 Å more of each lead moved the work by up to 3%, and the resistance by up to 4% in six joins and by 5, 9 and 21% through three crystalline films. In 11 such stacks drawn at random, a search of twice the effort from another seed found a form over 0.01 J/m² lower once, by 0.08 J/m². The match matters more: Mo(001) | TiN(001) | Mo(001) had about three times the resistance and twice the adhesion with Mo[100] along TiN[110], atom for atom, as with their cube axes aligned, at 8:9 cells.", "limits": "The film has no vacancies or grain boundaries, and its atoms are at rest, so it lacks a real film's own resistivity, and its resistance needn't rise with its thickness. A real liner is often amorphous, off its formula or oxidised. A small repeat has no widely spaced misfit dislocations, and fixes the crystals' orientation and strain."}, "layers_in_r²SCAN": {"lower Cu": {"crystal": "fcc", "surface_cells": 10, "principal_strains_in_the_plane_percent": [0.6, -0.1], "strain_along_the_normal_percent": -0.2}, "Mo": {"crystal": "bcc", "surface_cells": 8, "principal_strains_in_the_plane_percent": [0.2, -1.1], "height_from_its_lowest_atom_to_its_highest_A": 2.23, "mean_and_largest_distance_of_an_atom_from_its_crystal's_site_A": [0.07, 0.09], "least_angle_between_its_closest_rows_and_those_of_the_crystal_below_deg": 6}, "upper Cu": {"crystal": "fcc", "surface_cells": 10, "principal_strains_in_the_plane_percent": [0.6, -0.1], "strain_along_the_normal_percent": -0.2, "least_angle_between_its_closest_rows_and_those_of_the_crystal_below_deg": 6, "orientation": "the lower lead's, turned by 180° about the normal"}, "atoms_added_to_the_lower_and_the_upper_lead's_perfect_face": [0, 0]}, "resistance": {"by_method": {"r²SCAN": {"specific_resistance_fOhm_m2": 0.507, "conductance_per_fOhm_m2": 0.7103, "perfect_crystal's_ballistic_conductance_per_fOhm_m2": 1.11, "percent_of_channels_reflected": 36.0, "change_in_the_resistance_on_every_other_k_point_percent": 0.0}, "PBEsol": {"specific_resistance_fOhm_m2": 0.509, "conductance_per_fOhm_m2": 0.7088, "perfect_crystal's_ballistic_conductance_per_fOhm_m2": 1.11, "percent_of_channels_reflected": 36.1, "change_in_the_resistance_on_every_other_k_point_percent": -0.1}, "LAK": {"specific_resistance_fOhm_m2": 0.518, "conductance_per_fOhm_m2": 0.7053, "perfect_crystal's_ballistic_conductance_per_fOhm_m2": 1.11, "percent_of_channels_reflected": 36.5, "change_in_the_resistance_on_every_other_k_point_percent": 0.9}}, "range_across_methods_as_percent_of_their_mean": 2.0, "what_it_adds_to_a_via_of_10_by_10_nm_in_r²SCAN_ohm": 5.07}, "adhesion": {"Mo | upper Cu": {"work_of_adhesion_J_m2": {"r²SCAN": 3.48, "PBEsol": 3.72, "RPBE": 2.69}, "work_functions_of_the_parted_faces_in_r²SCAN_eV": {"lower half": 4.44, "upper half": 4.84}}}, "other_low_forms": [{"r²SCAN_energy_over_the_given_form_J_m2": 0.021, "r²SCAN_specific_resistance_fOhm_m2": 0.513}], "bonds_and_charges_in_r²SCAN": {"lower Cu | Mo": {"spacing_of_the_two_first_layers_A": 2.26, "their_ranges_of_heights_A": [0.11, 0.05], "pairs_of_the_two_materials": {"Cu-Mo": {"shortest_A": 2.63, "within_3.32_A": {"per_nm2": 50.3, "mean_A": 2.79}}}, "atoms_at_the_interface": {"lower Cu": {"Cu": {"atoms": 10, "mean_bader_charge_e": -0.12}}, "Mo": {"Mo": {"atoms": 8, "mean_bader_charge_e": 0.15}}}}, "Mo | upper Cu": {"spacing_of_the_two_first_layers_A": 2.26, "their_ranges_of_heights_A": [0.05, 0.11], "pairs_of_the_two_materials": {"Mo-Cu": {"shortest_A": 2.63, "within_3.32_A": {"per_nm2": 50.3, "mean_A": 2.79}}}, "atoms_at_the_interface": {"Mo": {"Mo": {"atoms": 8, "mean_bader_charge_e": 0.15}}, "upper Cu": {"Cu": {"atoms": 10, "mean_bader_charge_e": -0.12}}}}, "the leads' deeper relaxed planes": {"lower Cu": {"Cu": {"atoms": 20, "mean_bader_charge_e": 0.0}}, "upper Cu": {"Cu": {"atoms": 20, "mean_bader_charge_e": 0.0}}}, "net_bader_charge_e_per_nm2": {"lower Cu": -2.2, "Mo": 4.3, "upper Cu": -2.2}}, "structure": {"about": "The relaxed slab. Its first 20 atoms and its next 20 are perfect crystal, which the lower and the upper lead continue.", "cell_A": [[4.4048, 0.0, 0.0], [0.0, 12.6289, 0.0], [0.0, 0.0, 37.0]], "atoms_A": [["Cu", 2.969, 5.052, 8.561], ["Cu", 0.767, 6.314, 8.561], ["Cu", 2.969, 7.577, 8.561], ["Cu", 0.767, 8.84, 8.561], ["Cu", 2.969, 10.103, 8.561], ["Cu", 0.767, 11.366, 8.561], ["Cu", 2.969, 0.0, 8.561], ["Cu", 0.767, 1.263, 8.561], ["Cu", 2.969, 2.526, 8.561], ["Cu", 0.767, 3.789, 8.561], ["Cu", 3.712, 6.314, 6.5], ["Cu", 1.509, 7.577, 6.5], ["Cu", 3.712, 8.84, 6.5], ["Cu", 1.509, 10.103, 6.5], ["Cu", 3.712, 11.366, 6.5], ["Cu", 1.509, 0.0, 6.5], ["Cu", 3.712, 1.263, 6.5], ["Cu", 1.509, 2.526, 6.5], ["Cu", 3.712, 3.789, 6.5], ["Cu", 1.509, 5.052, 6.5], ["Cu", 0.767, 0.502, 27.666], ["Cu", 2.969, 11.868, 27.666], ["Cu", 0.767, 10.605, 27.666], ["Cu", 2.969, 9.342, 27.666], ["Cu", 0.767, 8.079, 27.666], ["Cu", 2.969, 6.817, 27.666], ["Cu", 0.767, 5.554, 27.666], ["Cu", 2.969, 4.291, 27.666], ["Cu", 0.767, 3.028, 27.666], ["Cu", 2.969, 1.765, 27.666], ["Cu", 1.509, 1.765, 29.727], ["Cu", 3.712, 0.502, 29.727], ["Cu", 1.509, 11.868, 29.727], ["Cu", 3.712, 10.605, 29.727], ["Cu", 1.509, 9.342, 29.727], ["Cu", 3.712, 8.079, 29.727], ["Cu", 1.509, 6.817, 29.727], ["Cu", 3.712, 5.554, 29.727], ["Cu", 1.509, 4.291, 29.727], ["Cu", 3.712, 3.028, 29.727], ["Cu", 0.926, 1.259, 14.75], ["Cu", 3.213, 2.52, 14.807], ["Cu", 1.001, 3.798, 14.807], ["Cu", 3.101, 5.063, 14.743], ["Cu", 0.745, 6.313, 14.695], ["Cu", 2.808, 7.566, 14.731], ["Cu", 0.532, 8.831, 14.789], ["Cu", 2.743, 10.117, 14.793], ["Cu", 0.632, 11.386, 14.737], ["Cu", 2.982, 0.009, 14.704], ["Cu", 1.563, 2.528, 12.7], ["Cu", 3.762, 3.792, 12.699], ["Cu", 1.527, 5.062, 12.677], ["Cu", 3.674, 6.337, 12.656], ["Cu", 1.43, 7.599, 12.657], ["Cu", 3.613, 8.85, 12.683], ["Cu", 1.414, 10.096, 12.685], ["Cu", 3.642, 11.348, 12.663], ["Cu", 1.485, 12.613, 12.662], ["Cu", 3.738, 1.259, 12.68], ["Cu", 2.247, 3.788, 10.628], ["Cu", 0.033, 5.053, 10.62], ["Cu", 2.221, 6.32, 10.607], ["Cu", 0.009, 7.585, 10.603], ["Cu", 2.211, 8.844, 10.608], ["Cu", 0.01, 10.099, 10.61], ["Cu", 2.215, 11.358, 10.607], ["Cu", 0.023, -0.006, 10.612], ["Cu", 2.239, 1.26, 10.623], ["Cu", 0.046, 2.526, 10.628], ["Mo", 4.153, 10.273, 17.026], ["Mo", 1.929, 11.85, 17.002], ["Mo", 4.071, 0.803, 17.016], ["Mo", 1.812, 2.386, 17.046], ["Mo", 3.99, 3.962, 17.032], ["Mo", 1.807, 5.54, 16.997], ["Mo", 4.069, 7.12, 17.001], ["Mo", 1.925, 8.7, 17.032], ["Mo", 4.118, 8.755, 19.228], ["Mo", 1.95, 10.331, 19.208], ["Mo", 4.139, 11.904, 19.191], ["Mo", 1.885, 0.853, 19.216], ["Mo", 4.023, 2.435, 19.232], ["Mo", 1.789, 4.015, 19.203], ["Mo", 4.007, 5.593, 19.18], ["Mo", 1.853, 7.172, 19.202], ["Cu", 2.868, 9.307, 21.505], ["Cu", 0.818, 8.056, 21.519], ["Cu", 3.156, 6.806, 21.461], ["Cu", 1.018, 5.54, 21.414], ["Cu", 3.185, 4.264, 21.431], ["Cu", 0.861, 3.004, 21.501], ["Cu", 2.906, 1.753, 21.528], ["Cu", 0.577, 0.498, 21.477], ["Cu", 2.727, 11.854, 21.429], ["Cu", 0.557, 10.569, 21.445], ["Cu", 3.62, 10.607, 23.546], ["Cu", 1.448, 9.352, 23.567], ["Cu", 3.7, 8.083, 23.562], ["Cu", 1.545, 6.808, 23.542], ["Cu", 3.767, 5.541, 23.524], ["Cu", 1.554, 4.277, 23.531], ["Cu", 3.715, 3.005, 23.554], ["Cu", 1.459, 1.732, 23.574], ["Cu", 3.625, 0.473, 23.564], ["Cu", 1.408, 11.854, 23.539], ["Cu", 0.009, 11.86, 25.617], ["Cu", 2.212, 10.605, 25.617], ["Cu", 0.014, 9.344, 25.62], ["Cu", 2.228, 8.078, 25.613], ["Cu", 0.039, 6.811, 25.603], ["Cu", 2.249, 5.547, 25.599], ["Cu", 0.043, 4.284, 25.6], ["Cu", 2.232, 3.019, 25.609], ["Cu", 0.015, 1.753, 25.621], ["Cu", 2.211, 0.489, 25.622]]}, "run_times": ["r²SCAN relaxation of a bulk crystal, in our DFT code, 2 runs (1 atoms): 4 to 5 s each on 8 vCPUs (AMD EPYC).", "r²SCAN relaxation of the bulk crystals on their common plane lattice, in our DFT code (1 atoms): 57 s on 16 vCPUs (AMD EPYC 9755).", "search for the stack's forms with the learned potentials PET-MAD-XS and PET-MAD, 2 runs (116 atoms): 442 to 746 s each on 16 vCPUs (AMD EPYC, Intel Xeon).", "r²SCAN relaxation of the stack, in our DFT code, 5 runs (114 to 116 atoms): 384 to 901 s each on 16 vCPUs (AMD EPYC, Intel Xeon, Intel Xeon 6975P-C, Intel Xeon Platinum 8488C).", "r²SCAN single point of a strained bulk crystal, in our DFT code (1 atoms): 48 s on 16 vCPUs (Intel Xeon 6975P-C).", "r²SCAN single point, in our DFT code, 2 runs (116 atoms): 50 to 51 s each on one H100.", "r²SCAN relaxation of one of the parted halves, in our DFT code, 2 runs (50 to 66 atoms): 90 to 149 s each on 16 vCPUs (AMD EPYC, Intel Xeon 6975P-C).", "r²SCAN single point, in our DFT code, 2 runs (50 to 66 atoms): 867 to 1,141 s each on 16 vCPUs (AMD EPYC 9755).", "PBEsol relaxation of a bulk crystal, in our DFT code (1 atoms): 5 s on 8 vCPUs (AMD EPYC).", "PBEsol single point, in our DFT code, 2 runs (50 to 66 atoms): 134 to 850 s each on 16 vCPUs (AMD EPYC 9R45, Intel Xeon).", "RPBE relaxation of a bulk crystal, in our DFT code (1 atoms): 5 s on 8 vCPUs (AMD EPYC).", "RPBE single point, in our DFT code, 2 runs (50 to 66 atoms): 439 to 1,047 s each on 16 vCPUs (Intel Xeon).", "PBEsol single point, in our DFT code (116 atoms): 30 s on one H100.", "RPBE single point, in our DFT code (116 atoms): 30 s on one H100.", "r²SCAN transmission in our DFT code, 2 runs (216 atoms): 97 to 102 s each on one H100.", "PBEsol transmission in our DFT code (216 atoms): 84 s on one H100.", "LAK transmission in our DFT code (216 atoms): 147 s on one H100."]}